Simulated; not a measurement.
{"material": "amorphous SiO₂/largely crystalline HfO₂ with an oxide layer of 75% Ti and 25% Mg", "family": "dipole layers between amorphous silica and largely crystalline hafnia", "design": {"dopant": "Mg", "codopant": "Ti", "share": 75}, "added_cations_1e14_per_cm2": {"Mg": 1.81, "Ti": 5.44}, "method": "Learned potentials made this structure. NEP89 quenched the two films, and PET-MAD relaxed them, and then, with every mass set to 25 u, melted the middle of the stack at 5000 K, held it at 3200 K for 4.5 ps, cooled it to 1400 K in 9 ps and then to 100 K, and relaxed it. r²SCAN at 500 eV (PAW, Γ point, dipole correction) then relaxed it for up to 12 steps, towards 0.12 eV/Å. Atoms tagged 0 stayed where the potentials put them, and those tagged 2 moved as one body. The undoped stacks' and crystalline oxides' values were calculated beforehand in the DFT code, with the same PAW files. A threshold shift is the vacuum step of a blank, which is the same stack with a layer of HfO₂, less this stack's.", "check_against_measurements": "This method missed its check: for six elements, differences between mean shifts were 0.32 V off, where 0.25 was allowed and predicting no change gives 0.44. That supports a large change's direction, and not its size. The other quantities are unchecked. Measured with Ti alone, in other stacks: about +0.25 V for 1 nm of its oxide (Maeng et al., Applied Physics Letters 96, 082905, 2010).", "limits": "There is no silicon channel, gate metal or fixed charge, and the layer was put at the interface by hand. The potentials have no explicit long-range electrostatics. PET-MAD's energies favour large dipoles more than r²SCAN's do, so it probably exaggerates differences between layers. The slab's free faces can set its gap. The melt's height is fixed by an assumed volume for each oxide, which the added thickness mostly repeats.", "note": "This is one small glass. Its step scatters from glass to glass by 0.6 to 1.2 V, depending on the layer, so only the mean of many is a prediction. A state's shares are as the DFT code divides it among the atoms, and another division would give other shares.", "zero_of_the_shifts": "The blank only adds HfO₂ to HfO₂, which should shift nothing, yet its vacuum step lies 0.26 ± 0.05 V from that of the stack with no layer, for an unknown cause. So the zero of these shifts is unsure by about that much, and those from the blank were mostly more negative than the measured ones. This layer's mean shift is negative from the blank and positive from the stack with no layer, so the calculation doesn't show which way it moves a threshold.", "threshold_shift_of_all_cells_V": {"mean": -0.209, "standard_error": 0.064, "cells": 125, "mean_from_the_stack_with_no_layer": 0.057}, "r2SCAN": {"vacuum_step_hafnia_less_silica_eV": -1.669, "slab_gap_eV": 2.914, "highest_filled_state_shares": {"O": 0.95, "Si": 0.02, "Hf": 0.02, "Ti": 0.01, "Mg": 0.0}, "lowest_empty_state_shares": {"O": 0.2, "Si": 0.01, "Hf": 0.02, "Ti": 0.76, "Mg": 0.0}, "threshold_shift_V": -0.153, "largest_force_left_eV_per_angstrom": 0.102, "dopants": {"Mg": {"effective_coordination_number": 4.54, "oxygen_bond_angstrom": 2.016, "share_of_its_oxygens_on_Si": 0.22, "share_of_its_oxygens_on_Hf": 0.89}, "Ti": {"effective_coordination_number": 4.21, "oxygen_bond_angstrom": 1.865, "share_of_its_oxygens_on_Si": 0.58, "share_of_its_oxygens_on_Hf": 0.46}}, "Si_O_Si_bridges": 39, "oxygens_on_one_Si": 18, "O_O_bonds": 0}, "structure_from_the_learned_potentials": {"cell_angstrom": [10.5, 10.5, 29.0], "elements": "O O Si O O O O O O Si Si Si Si O O Si O Si O O O Si Si O O Si O O Si O O O O Si O Si Si O O Si O O O O O O O O Si O O O Si O O O O Si Si Si Si O Si Si O O O O O Si O O Hf O O Hf O Hf Hf O O O Hf Hf O O Hf O Hf O Hf O O O Hf O Hf O O O O O Hf O O O O O O O O O O O O O O O O Hf O O Hf Hf O O O Hf O O Hf Hf O O O Hf O O Hf Hf O Hf Hf Hf O Ti O O O O O O Ti O Ti O O Ti O O Ti Ti Mg O Mg O", "tags": "1100100101001000111011101110101010011110011010010110010101100001001110102121212121212111222222121111122122221112111121111112112222112222122121221111111111111111111111", "positions_angstrom": [[6.281, 7.772, 14.114], [4.422, 8.434, 10.045], [0.344, 5.976, 6.362], [9.718, 9.804, 5.551], [2.93, 2.293, 8.89], [4.152, 6.838, 8.049], [7.251, 0.693, 5.435], [5.492, 2.971, 13.075], [0.529, 8.757, 7.67], [6.863, 10.097, 11.511], [0.458, 9.596, 9.042], [3.5, 6.407, 6.622], [6.034, 2.524, 11.592], [6.832, 5.11, 6.912], [0.654, 3.058, 8.094], [5.507, 4.121, 6.781], [6.892, 10.312, 9.924], [1.656, 8.186, 11.395], [8.012, 5.467, 9.389], [6.113, 8.684, 8.055], [10.329, 0.484, 12.029], [4.117, 3.268, 9.471], [7.849, 4.978, 10.935], [4.323, 5.068, 6.166], [0.242, 8.434, 12.161], [4.43, 8.288, 11.638], [6.744, 1.118, 12.12], [5.189, 3.599, 8.289], [1.342, 2.037, 9.114], [5.562, 2.706, 5.909], [2.971, 3.854, 12.492], [8.28, 10.356, 7.639], [8.205, 9.431, 12.108], [6.818, 10.139, 8.322], [4.544, 0.043, 5.519], [3.589, 10.433, 14.98], [0.783, 1.778, 12.193], [6.719, 8.225, 16.6], [9.631, 9.406, 9.967], [5.759, 1.071, 6.072], [3.595, 9.379, 7.67], [4.64, 6.732, 12.103], [4.856, 2.257, 10.554], [9.48, 6.137, 7.292], [10.442, 2.858, 13.03], [8.721, 3.647, 7.643], [3.735, 7.748, 5.66], [1.642, 9.06, 10.01], [0.486, 8.895, 6.036], [9.13, 4.778, 11.915], [2.72, 6.13, 13.654], [1.92, 6.02, 6.84], [4.563, 8.34, 8.474], [6.952, 10.21, 15.029], [1.916, 9.595, 5.591], [3.695, 4.64, 10.201], [0.292, 7.362, 5.466], [3.352, 5.663, 15.038], [6.016, 8.85, 15.292], [8.717, 0.44, 6.167], [3.476, 9.358, 6.041], [0.119, 4.393, 5.884], [10.071, 3.192, 6.878], [9.731, 9.562, 11.591], [9.642, 1.796, 6.166], [0.574, 0.648, 8.666], [2.976, 8.756, 12.182], [2.083, 9.882, 14.802], [2.078, 1.496, 13.12], [8.234, 5.179, 7.78], [4.98, 5.314, 14.789], [5.866, 0.78, 7.668], [6.586, 5.898, 22.038], [5.614, 9.28, 12.094], [4.838, 7.012, 21.747], [4.998, 4.517, 19.388], [6.585, 4.525, 23.51], [3.204, 1.461, 18.003], [1.339, 3.234, 23.138], [6.611, 5.718, 19.924], [3.088, 4.526, 23.509], [0.977, 7.766, 18.535], [8.338, 8.485, 23.134], [8.552, 9.307, 16.369], [1.34, 9.74, 21.551], [4.468, 9.193, 15.522], [8.286, 4.325, 19.332], [0.752, 5.073, 17.561], [3.086, 5.898, 22.036], [3.087, 9.775, 23.51], [10.088, 0.652, 22.034], [10.087, 4.528, 23.511], [3.088, 2.084, 23.565], [6.588, 7.334, 23.563], [0.974, 4.214, 19.48], [1.339, 4.489, 21.554], [1.442, 9.499, 19.382], [9.967, 5.721, 19.826], [6.642, 3.153, 19.773], [3.07, 0.433, 19.852], [9.646, 7.699, 15.964], [8.336, 4.49, 21.555], [8.338, 3.234, 23.138], [3.186, 1.266, 15.931], [10.088, 2.086, 23.562], [3.087, 7.334, 23.56], [4.838, 1.763, 21.748], [10.088, 7.337, 23.562], [4.549, 0.757, 13.945], [3.349, 8.415, 19.149], [5.528, 5.421, 17.604], [8.336, 9.739, 21.55], [2.063, 2.923, 18.514], [9.86, 3.126, 19.479], [6.6, 0.524, 19.955], [9.907, 10.454, 15.515], [8.337, 7.014, 21.746], [8.836, 8.345, 18.255], [6.523, 8.481, 19.458], [6.5, 1.765, 18.265], [3.116, 5.421, 19.703], [10.226, 4.7, 14.945], [3.521, 2.646, 13.861], [6.587, 0.649, 22.037], [4.985, 0.31, 17.916], [10.141, 10.404, 19.874], [10.087, 9.778, 23.504], [1.339, 8.485, 23.134], [4.837, 9.736, 21.553], [1.339, 1.766, 21.747], [8.23, 9.76, 19.484], [9.97, 6.749, 17.615], [4.838, 4.487, 21.552], [6.588, 2.084, 23.564], [6.588, 9.776, 23.509], [4.838, 8.482, 23.136], [8.024, 2.519, 14.102], [8.337, 1.765, 21.746], [3.087, 0.649, 22.038], [6.654, 4.49, 16.214], [1.337, 7.014, 21.745], [4.891, 9.556, 19.486], [10.087, 5.9, 22.038], [4.838, 3.233, 23.136], [5.886, 2.593, 15.699], [9.183, 3.974, 13.577], [1.844, 6.613, 11.082], [6.983, 6.028, 11.808], [8.209, 5.667, 17.647], [0.677, 2.306, 16.016], [7.656, 3.255, 17.474], [7.101, 3.519, 10.941], [0.985, 4.025, 16.006], [4.696, 2.85, 18.245], [3.111, 5.523, 11.818], [1.55, 0.068, 17.652], [2.751, 4.042, 15.258], [6.208, 6.127, 13.457], [7.502, 5.158, 14.447], [3.003, 6.418, 16.37], [1.032, 0.469, 15.874], [6.531, 1.601, 14.321], [6.79, 6.975, 18.253], [7.974, 0.307, 17.761], [2.738, 6.802, 18.209], [1.079, 2.299, 10.688]]}, "structure_after_r2SCAN": {"cell_angstrom": [10.5, 10.5, 29.0], "elements": "O O Si O O O O O O Si Si Si Si O O Si O Si O O O Si Si O O Si O O Si O O O O Si O Si Si O O Si O O O O O O O O Si O O O Si O O O O Si Si Si Si O Si Si O O O O O Si O O Hf O O Hf O Hf Hf O O O Hf Hf O O Hf O Hf O Hf O O O Hf O Hf O O O O O Hf O O O O O O O O O O O O O O O O Hf O O Hf Hf O O O Hf O O Hf Hf O O O Hf O O Hf Hf O Hf Hf Hf O Ti O O O O O O Ti O Ti O O Ti O O Ti Ti Mg O Mg O", "tags": "1100100101001000111011101110101010011110011010010110010101100001001110102121212121212111222222121111122122221112111121111112112222112222122121221111111111111111111111", "positions_angstrom": [[6.224, 7.876, 13.93], [4.358, 8.471, 10.027], [0.344, 5.976, 6.362], [9.718, 9.804, 5.551], [2.925, 2.279, 8.932], [4.152, 6.838, 8.049], [7.251, 0.693, 5.435], [5.425, 3.031, 13.057], [0.529, 8.757, 7.67], [6.819, 10.149, 11.501], [0.458, 9.596, 9.042], [3.5, 6.407, 6.622], [6.054, 2.582, 11.603], [6.832, 5.11, 6.912], [0.654, 3.058, 8.094], [5.507, 4.121, 6.781], [6.881, 10.366, 9.917], [1.607, 8.195, 11.398], [8.027, 5.476, 9.373], [6.113, 8.684, 8.055], [10.236, 0.454, 11.944], [4.122, 3.263, 9.466], [7.878, 5.069, 10.931], [4.323, 5.068, 6.166], [0.181, 8.413, 12.145], [4.37, 8.336, 11.61], [6.759, 1.174, 12.136], [5.189, 3.599, 8.289], [1.328, 2.037, 9.12], [5.562, 2.706, 5.909], [2.81, 3.842, 12.417], [8.28, 10.356, 7.639], [8.134, 9.407, 12.066], [6.818, 10.139, 8.322], [4.544, 0.043, 5.519], [3.408, 10.446, 14.742], [0.59, 1.8, 12.153], [6.552, 8.331, 16.399], [9.604, 9.35, 9.918], [5.759, 1.071, 6.072], [3.595, 9.379, 7.67], [4.582, 6.771, 12.043], [4.919, 2.289, 10.533], [9.48, 6.137, 7.292], [10.12, 2.84, 12.886], [8.721, 3.647, 7.643], [3.735, 7.748, 5.66], [1.626, 9.096, 10.035], [0.486, 8.895, 6.036], [9.158, 5.02, 11.924], [2.667, 6.145, 13.556], [1.92, 6.02, 6.84], [4.563, 8.34, 8.474], [6.784, 10.306, 14.844], [1.916, 9.595, 5.591], [3.698, 4.639, 10.187], [0.292, 7.362, 5.466], [3.32, 5.721, 14.945], [5.863, 8.937, 15.087], [8.717, 0.44, 6.167], [3.476, 9.358, 6.041], [0.119, 4.393, 5.884], [10.071, 3.192, 6.878], [9.66, 9.518, 11.542], [9.642, 1.796, 6.166], [0.574, 0.648, 8.666], [2.922, 8.77, 12.192], [1.916, 9.847, 14.636], [1.797, 1.568, 13.213], [8.234, 5.179, 7.78], [4.946, 5.4, 14.657], [5.866, 0.78, 7.668], [6.33, 6.071, 21.789], [5.522, 9.377, 12.039], [4.581, 7.184, 21.498], [4.773, 4.675, 19.152], [6.328, 4.698, 23.261], [2.916, 1.617, 17.732], [1.082, 3.407, 22.889], [6.392, 5.892, 19.685], [2.832, 4.698, 23.26], [0.722, 7.988, 18.267], [8.081, 8.658, 22.885], [8.36, 9.472, 16.157], [1.083, 9.913, 21.302], [4.309, 9.225, 15.291], [8.078, 4.453, 19.112], [0.598, 5.363, 17.383], [2.83, 6.071, 21.786], [2.83, 9.948, 23.261], [9.831, 0.824, 21.785], [9.831, 4.701, 23.262], [2.831, 2.257, 23.316], [6.331, 7.507, 23.314], [0.774, 4.42, 19.22], [1.082, 4.662, 21.305], [1.165, 9.711, 19.116], [9.752, 5.879, 19.588], [6.398, 3.325, 19.519], [2.774, 0.659, 19.584], [9.441, 7.875, 15.718], [8.079, 4.662, 21.306], [8.081, 3.407, 22.888], [3.011, 1.303, 15.68], [9.831, 2.259, 23.313], [2.83, 7.507, 23.311], [4.581, 1.936, 21.498], [9.831, 7.51, 23.313], [4.368, 0.794, 13.73], [3.069, 8.599, 18.972], [5.399, 5.446, 17.371], [8.079, 9.912, 21.301], [1.724, 3.208, 17.911], [9.69, 3.3, 19.287], [6.318, 0.695, 19.701], [9.682, 10.618, 15.249], [8.08, 7.187, 21.497], [8.611, 8.498, 18.047], [6.247, 8.648, 19.178], [6.218, 1.933, 17.994], [2.858, 5.565, 19.473], [10.268, 4.804, 14.852], [3.381, 2.668, 13.795], [6.33, 0.822, 21.788], [4.695, 0.462, 17.651], [9.869, 10.593, 19.628], [9.83, 9.95, 23.254], [1.082, 8.657, 22.885], [4.58, 9.909, 21.304], [1.082, 1.939, 21.498], [7.959, 9.932, 19.232], [9.747, 6.922, 17.362], [4.582, 4.66, 21.303], [6.332, 2.257, 23.314], [6.331, 9.948, 23.26], [4.581, 8.655, 22.887], [7.878, 2.717, 14.249], [8.08, 1.938, 21.497], [2.83, 0.822, 21.789], [6.602, 4.578, 16.031], [1.08, 7.187, 21.496], [4.631, 9.73, 19.236], [9.83, 6.073, 21.789], [4.582, 3.406, 22.887], [5.693, 2.616, 15.728], [9.139, 4.153, 13.567], [1.804, 6.636, 11.016], [6.934, 6.147, 11.673], [8.014, 5.786, 17.39], [0.553, 2.408, 15.699], [7.554, 3.341, 17.316], [7.169, 3.589, 11.058], [0.995, 4.068, 16.006], [4.36, 2.967, 18.162], [3.04, 5.524, 11.756], [1.28, 0.246, 17.374], [2.743, 4.108, 15.205], [6.154, 6.224, 13.305], [7.473, 5.286, 14.287], [2.958, 6.519, 16.244], [0.84, 0.578, 15.519], [6.444, 1.731, 14.3], [6.577, 7.104, 18.02], [7.7, 0.463, 17.517], [2.455, 6.991, 18.008], [1.018, 2.314, 10.681]]}, "run_times": ["melt and quench of 2 cells with the learned potential PET-MAD, 64 runs (166 atoms): 2,293 to 5,733 s each on 4 vCPUs (AMD EPYC, Intel Xeon).", "r²SCAN relaxation, 127 runs (166 atoms): 90 to 1,188 s each on 16 vCPUs (AMD EPYC, Intel Xeon).", "HSE06 single point, 4 runs (166 atoms): 429 to 590 s each on 16 vCPUs (AMD EPYC)."]}